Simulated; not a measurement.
{"formula": "Sr2ZrTaO6", "space_group": "C2/m", "property": "surface energy and work function", "of": {"face": "(0 0 1)", "termination": "half a plane of Ta, with 2 O at 0.99 Å beneath it as cut"}, "method": {"name": "r²SCAN on a slab", "program": "dft", "known_error": "In our r²SCAN tests, work functions were 0.2 eV too low on average and up to 0.7 (37 faces of 16 crystals), and five elements' mean surface energies within 21% of measurement; compounds' are untested."}, "notes": ["The surface stress is rough: in our test on one face of a metal, it went from 0.8 to 1.9 N/m with the mesh and the thickness.", "The cut leaves half of one plane on each side, and a face that ends in a whole plane can have very different values.", "The cut breaks 14.0 Sr–O (2.67 Å) and 10.5 Ta–O (2.01 Å) bonds per nm², for the two new faces together.", "The slab is bare and stoichiometric. A learned potential (PET-OMat) chose its cut and starting positions, from which r²SCAN relaxed it, with its middle held. A reconstruction may have been missed, and no other thickness was tried.", "The values leave out spin–orbit coupling."], "caution": "Some of these results are doubtful; see the notes after them.", "values": {"surface_energy_J_per_m2": 1.43, "work_function_eV": 2.45, "tensile_surface_stress_averaged_over_directions_N_per_m": 0.1, "outer_atoms_move_out_from_slab_middle_A": {"Ta": -0.58}}, "structure": {"cell": {"a": 9.946, "b": 5.759, "c": 5.79, "beta": 125.45}, "sites": [["Sr", "4i", 0.2494, 0, 0.7438], ["Zr", "2a", 0, 0, 0], ["Ta", "2d", 0, 0.5, 0.5], ["O", "4i", 0.2561, 0, 0.1942], ["O", "8j", 0.0329, 0.2551, 0.2891]], "relaxed_in": "r²SCAN", "starting_structure": "a calculated one from the Alexandria database", "slab": {"atoms": 60, "thickness_A": 14.2, "surface_cell": {"a": 5.75, "b": 9.97, "gamma": 90.1}}}, "ground_state": {"method": "r²SCAN", "program": "dft", "energy_above_hull_meV_per_atom": 47, "magnetic_order": "none"}, "notes_on_the_results": {"notes": ["Those differ slightly, which adds to the error of any difference between the runs, and can by itself fail a check.", "Relaxing moves Sr atoms by up to 2.0 Å, so the values are of a face that has rearranged, and may no longer end as it was cut.", "Another cut of this face gives 1.43 J/m².", "The remaining notes are on the crystal's structure and ground state.", "The crystal's relaxation began in space group P-1 with 10 atoms in the primitive cell, and ended within 0.03 Å of the higher symmetry of space group C2/m."]}, "run_times": {"this_property": ["The learned potential PET-OMat, first guess at the structure, which DFT may not use (10 atoms): 8 s on 4 vCPUs (AMD EPYC).", "The learned potential PET-OMat, screening and relaxations of candidate slabs, 3 runs (at most 112 atoms): from 1.8 min (1 face) to 6.1 min (12 faces) on 16 vCPUs, summing to 10 min.", "r²SCAN relaxation in a fixed cell (30 atoms, 49 k-points, cell with vacuum, 7 steps): 5.1 min on 16 vCPUs (AMD EPYC).", "r²SCAN single point (30 atoms, 100 k-points, cell with vacuum): 2.2 min on 16 vCPUs (Intel Xeon).", "r²SCAN single point, 7 runs: from 28 s (10 atoms, 1,600 k-points) to 97 s (60 atoms, 60 k-points, cell with vacuum) on 16 vCPUs, summing to 7.6 min.", "r²SCAN relaxation in a fixed cell, 3 runs (60 atoms, 28 k-points, cell with vacuum): from 77 s (8 steps) to 2.7 min (11 steps) on 16 vCPUs (AMD EPYC), summing to 6.2 min.", "Together these used 8.4 vCPU-hours.", "These runs were for 4 cuts of its faces together."]}}